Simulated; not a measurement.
{"formula": "DyCd2SbO6", "space_group": "R3", "property": "effective masses", "method": {"name": "r²SCAN without spin–orbit coupling or phonons, as the bare bands' conductivity masses, averaged over each edge's carriers at 300 K", "program": "Our DFT code and BoltzTraP2 26.3.1"}, "notes": ["A carrier's mass is the harmonic mean over directions.", "The distance to the next band is the least at one k-point, among the states within 0.1 eV of the edge.", "Real 4f levels, which are left out, can lie within the gap, and then take the place of a band edge.", "The remaining notes are on the crystal's structure and ground state.", "Dy is calculated as trivalent, with its 4f electrons held in the core, so their moment and levels are left out. Its PAW file is pslibrary's, regenerated with an added f projector that was set by agreement with VASP.", "The gap in r²SCAN is usually too narrow, but the 4f levels that are left out, above all Pr's and Tb's, can really lie inside a wide gap, and make the real one narrower still.", "The ground state's values with spin–orbit coupling are our DFT code's without it, plus the changes that VASP finds in r²SCAN, since our DFT code can't add it with our PAW files that hold 4f electrons in the core."], "caution": "Some of these results are doubtful; see the notes after them.", "values": {"electron_mass_mₑ": 0.3, "electron_masses_by_direction_mₑ": {"in the ab plane": 0.29, "along c": 0.32}, "electron_density_of_states_mass_mₑ": 0.3, "effective_density_of_conduction_states_at_300_K_per_cm3": 4e+18, "conduction_bottom_at": "Γ", "distance_to_the_next_conduction_band_eV": 3.13, "hole_mass_mₑ": 4.0, "hole_masses_by_direction_mₑ": {"in the ab plane": 3.8, "along c": 4.4}, "hole_density_of_states_mass_mₑ": 6.3, "effective_density_of_valence_states_at_300_K_per_cm3": 4e+20, "valence_top_at": "Γ", "distance_to_the_next_valence_band_eV": 0.0}, "structure": {"cell": {"a": 5.597, "c": 14.551}, "sites": [["Dy", "3a", 0, 0, 0], ["Cd", "3a", 0, 0, 0.223], ["Cd", "3a", 0, 0, 0.7279], ["Sb", "3a", 0, 0, 0.5055], ["O", "9b", 0.0297, 0.7352, 0.5913], ["O", "9b", 0.0585, 0.344, 0.1003]], "relaxed_in": "r²SCAN", "starting_structure": "a calculated one from the Alexandria database"}, "ground_state": {"method": "r²SCAN", "program": "our DFT code", "energy_above_hull_meV_per_atom": 6, "magnetic_order_without_4f_moments": "none"}, "notes_on_the_results": {"notes": ["Two bands meet at the valence top, to within 5 meV."], "on_the_method": {"known_error": "We have no test on bands as narrow as its holes', whose masses depend strongly on the functional, and whose real carriers often hop as small polarons."}}, "run_times": {"this_property": ["Our DFT code, r²SCAN single point with band energies, 4 runs (10 atoms, 4×4×4 k-mesh): from 7 s (bands at 1 k-point) to 16 s (bands at 76 k-points) on 4 vCPUs (Intel Xeon), summing to 53 s.", "Our DFT code, r²SCAN single point with band energies, 3 runs (10 atoms, 4×4×4 k-mesh): from 14 s (bands at 284 k-points) to 27 s (bands at 320 k-points) on 16 vCPUs (Intel Xeon), summing to 59 s.", "BoltzTraP2, band interpolation and Boltzmann transport (10 atoms, 4 bands, 486 irreducible k-points): 28 s on 4 vCPUs (AMD EPYC).", "Together these used 21 vCPU-minutes."]}}